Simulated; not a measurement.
{"formula": "AgAu8Ge2", "space_group": "C2/m", "property": "electric field gradients and quadrupole couplings", "method": {"name": "r²SCAN", "program": "dft", "known_error": "These runs use's own PAW data, which differ from the ground state's."}, "notes": ["The gradients are for atoms at rest. Vzz is the tensor's principal value of largest size. A coupling is the size of eQVzz/h, for the isotope's tabulated quadrupole moment Q (Stone, IAEA, INDC(NDS)-0833, 2021). A site's number counts its element's sites in the structure's order.", "Spin–orbit coupling is left out, which can move the gradients at and beside Au. In our tests it moved some heavy elements' by next to nothing, and Bi's in Bi₂Se₃ by over half."], "caution": "Some of these results are doubtful; see the notes after them.", "structure": {"cell": {"a": 16.364, "b": 4.13, "c": 6.34, "beta": 110.31}, "sites": [["Ag", "2a", 0, 0, 0], ["Au", "4i", 0.0931, 0, 0.4815], ["Au", "4i", 0.1811, 0, 0.9722], ["Au", "4i", 0.3692, 0, 0.7886], ["Au", "4i", 0.4565, 0, 0.2602], ["Ge", "4i", 0.3044, 0, 0.3467]], "relaxed_in": "r²SCAN", "starting_structure": "a calculated one from the Alexandria database"}, "values": {"sites": {"Ag": {"Vzz_1e21_V_per_m2": 1.91, "asymmetry": 0.57}, "Au1": {"Vzz_1e21_V_per_m2": 6.87, "asymmetry": 0.47, "Vzz_axis": "at 57° to its shortest bond (to Ge)", "isotope": "197Au", "quadrupole_coupling_size_MHz": 90.8, "highest_NQR_line_MHz": 47.0}, "Au2": {"Vzz_1e21_V_per_m2": -5.47, "asymmetry": 0.93, "Vzz_axis": "towards a neighbouring Ge", "isotope": "197Au", "quadrupole_coupling_size_MHz": 72.4, "highest_NQR_line_MHz": 41.1}, "Au3": {"Vzz_1e21_V_per_m2": 8.1, "asymmetry": 0.56, "Vzz_axis": "at 76° to its shortest bond (to Ge)", "isotope": "197Au", "quadrupole_coupling_size_MHz": 107, "highest_NQR_line_MHz": 56.3}, "Au4": {"Vzz_1e21_V_per_m2": -6.26, "asymmetry": 0.58, "Vzz_axis": "towards a neighbouring Au", "isotope": "197Au", "quadrupole_coupling_size_MHz": 82.8, "highest_NQR_line_MHz": 43.6}, "Ge": {"Vzz_1e21_V_per_m2": -9.45, "asymmetry": 0.44, "isotope": "73Ge", "quadrupole_coupling_size_MHz": 44.8, "highest_NQR_line_MHz": 7.35}}}, "ground_state": {"method": "r²SCAN", "program": "dft", "energy_above_hull_meV_per_atom": 96, "magnetic_order": "none"}, "notes_on_the_results": {"notes": ["By Löwdin's projections in the DFT code, Au1's d orbitals hold 9.70 electrons, and dxy + dx²−y² − (dxz + dyz)/2 − dz² is −0.03, with z along the axis of Vzz; Au3's d orbitals hold 9.73 electrons, and dxy + dx²−y² − (dxz + dyz)/2 − dz² is −0.04, with z along the axis of Vzz; Au4's d orbitals hold 9.74 electrons, and dxy + dx²−y² − (dxz + dyz)/2 − dz² is −0.01, with z along the axis of Vzz. These counts move charge from anions to cations, so they compare only between sites with like neighbours, and to about 0.03 electron. A positive imbalance makes Vzz more positive, but uneven p orbitals, which aren't counted, often outweigh it.", "The gradient at Au1, Au2, Au3 and Au4 is less sure than the known error says. Those of linear gold(I) were 11 to 38% too small, and those of square-planar gold(III) up to 1.9 mm/s off, most of all where the measured one is near zero.", "At Ag and Ge, a coarser mesh of k-points may change the gradient by up to a quarter, or by 0.04 × 10²¹ V/m² where it is small.", "Where the asymmetry is near 1, Vzz's sign and axis say little."]}, "run_times": {"this_property": ["r²SCAN single point with electric field gradients (11 atoms, 1,080 k-points): 46 s on 16 vCPUs (Intel Xeon).", "r²SCAN single point with electric field gradients on a coarser k-mesh as a check (11 atoms, 480 k-points): 2.3 min on 4 vCPUs (Intel Xeon).", "r²SCAN single point (11 atoms, 480 k-points): 22 s on 16 vCPUs (AMD EPYC).", "Together these used 27 vCPU-minutes."]}}